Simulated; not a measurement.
{"formula": "CaSi2O5", "space_group": "P-1", "property": "point defect", "of": {"defect": "C on O's site", "site": ["O", "2i", 0.0696, 0.199, 0.387]}, "method": {"name": "r²SCAN supercell at one k-point, searched from several starting structures in PBEsol, relaxed in VASP, given its energies by single points in our DFT code, corrected for its size, and set against HSE06's band edges", "program": "VASP 6.6.1 for the supercells' structures, with our DFT code for their energies, our DFT code for the band edges and the permittivity, and pydefect 0.10.1 for the correction", "known_error": "Twenty-four acceptors' levels were 0.26 eV from measured ones on average, and mostly too deep; formation energies were 0.5 eV off for Schottky and Frenkel pairs, nearly all in halides, and a like calculation of neutral oxygen vacancies was 0.8 eV off. All those tests but the oxygen vacancies' had VASP's energies for the supercells, and not our DFT code's. The cells weren't relaxed again in our DFT code, which would usually change the energies only slightly. A capture's relaxation and emission peak are more sensitive to that."}, "notes": ["The remaining notes are on the crystal's structure and ground state.", "The measured crystal that matches it was made under high pressure, and may be only metastable at normal pressure.", "The gap in r²SCAN is typically 20 to 30% too narrow, by our tests."], "caution": "Some of these results are doubtful; see the notes after them.", "values": {"host_band_gap_eV": 6.94, "stable_charges": [4, 3, 2, 0, -1, -2], "further_charges_may_be_stable": true, "transition_levels": [{"charges": "+4/+3", "above_valence_band_eV": 1.46, "below_conduction_band_eV": 5.48}, {"charges": "+3/+2", "above_valence_band_eV": 2.41, "below_conduction_band_eV": 4.53}, {"charges": "+2/0", "above_valence_band_eV": 2.45, "below_conduction_band_eV": 4.49}, {"charges": "0/-1", "above_valence_band_eV": 3.49, "below_conduction_band_eV": 3.44}, {"charges": "-1/-2", "above_valence_band_eV": 4.25, "below_conduction_band_eV": 2.69}], "formation_energy_with_fermi_level_at_valence_band_top_eV": {"+4": -4.5, "+3": -3.04, "+2": null, "+1": 1.96, "0": 4.26, "-1": 7.75, "-2": 12.0}, "formation_energy_with_fermi_level_in_mid_gap_eV": 4.26, "growth_for_these_energies": {"favours_the_defect": "most", "chemical_potentials_from_elements_at_0_K_eV": {"C": 0.0, "O": -4.23}, "in_equilibrium_with": ["the phases into which the crystal would decompose, in its place", "elemental C", "solid SiO₂ from the Materials Project", "solid SiC from the Materials Project"]}, "unpaired_electrons": {"+4": 0, "+3": 1, "+2": null, "0": 2, "-1": 1, "-2": 0}}, "structure": {"cell": {"a": 6.52, "b": 7.243, "c": 7.55, "alpha": 69.52, "beta": 81.62, "gamma": 84.79}, "sites": [["Ca", "2i", 0.113, 0.5291, 0.2134], ["Ca", "2i", 0.318, 0.9587, 0.3202], ["Si", "1a", 0, 0, 0], ["Si", "1h", 0.5, 0.5, 0.5], ["Si", "2i", 0.1581, 0.1841, 0.5785], ["Si", "2i", 0.3, 0.7468, 0.778], ["Si", "2i", 0.3739, 0.3015, 0.93], ["O", "2i", 0.025, 0.8477, 0.2417], ["O", "2i", 0.0696, 0.199, 0.387], ["O", "2i", 0.1204, 0.8054, 0.9339], ["O", "2i", 0.2167, 0.496, 0.9002], ["O", "2i", 0.2496, 0.3998, 0.5386], ["O", "2i", 0.2537, 0.1002, 0.9853], ["O", "2i", 0.3263, 0.9985, 0.6338], ["O", "2i", 0.3846, 0.6893, 0.5809], ["O", "2i", 0.4499, 0.6573, 0.2554], ["O", "2i", 0.4779, 0.2761, 0.1231]], "relaxed_in": "r²SCAN", "starting_structure": "a measured one from the Crystallography Open Database"}, "ground_state": {"method": "r²SCAN", "program": "our DFT code", "energy_above_hull_meV_per_atom": 62, "magnetic_order": "none"}, "notes_on_the_results": {"notes": ["Charges from +4 to −2 were calculated, in a supercell of 128 atoms whose images lie 10.4 Å apart. There, at one mean-value k-point, away from Γ, VASP relaxed 28 defect structures with PBEsol, and then, with r²SCAN, the best at each charge that the defect held. A relaxation stops, often at its first step in the second functional, once it is predicted to gain under 4 meV more in the first or 8 meV in the second, and that gain is counted. One that runs out of steps may have up to 50 meV left. The size correction (after Kumagai and Oba) uses a static permittivity of 8.5 to 10.2 by axis. Of three sites it is on the one that is lowest at a charge of −2, by 0.06 and 1.80 eV in PBEsol. Its other charges were started only there, and on another site its levels may differ. Of the ten sites that O has, only three were calculated.", "Aligned by the mean electrostatic potential, HSE06's valence-band top lies 0.86 eV below r²SCAN's, and its conduction-band bottom 0.22 eV above r²SCAN's, whose gap is 5.85 eV with the supercell's settings. Unless it is said below, a deep level stays put while those edges move, so its depth changes by that edge's shift.", "The formation energies and levels are from single points in our DFT code with r²SCAN, at the same k-point, on the structures that VASP relaxed: the perfect cell's and the defect's at charges of +4, +3, +2, +1, 0, −1 and −2. The elements' energies are our DFT code's too, as the chemical potentials are. The structures, the spins, the orbitals that decide which states count and the relaxation that follows a capture are VASP's. So are r²SCAN's own gap and band edges above, and the energy by which the perfect crystal traps a carrier, which therefore compares only roughly with the energies here.", "The level (+2/0) takes more than one electron at once (negative U), and there the charge +1 lies 0.15 eV higher.", "At a charge of −2, it has 2 Si at 1.71 to 1.77 Å and 2 Ca at 2.39 to 2.54 Å, where O had 1 Si at 1.60 Å and 2 Ca at 2.31 to 2.40 Å, and lies 0.3 Å off the site, and one Si atom has moved 0.7 Å towards the defect's site. At a charge of −1, with one unpaired electron and 69% of the atoms' spin on one C, it has 2 Si at 1.78 to 1.95 Å and 1 Ca at 2.42 Å, where O had 1 Si at 1.60 Å and 2 Ca at 2.31 to 2.40 Å (of which 1 Ca is now 2.71 Å away), and lies 0.5 Å off the site. At a charge of 0, with two unpaired electrons and 71% of the atoms' spin on one C, it has 2 Si at 1.86 to 2.06 Å and 1 Ca at 2.50 Å, where O had 1 Si at 1.60 Å and 2 Ca at 2.31 to 2.40 Å (of which 1 Ca is now 2.87 Å away), and lies 0.5 Å off the site. At a charge of +2, it has 2 O at 1.47 to 1.61 Å and 1 Ca at 2.54 Å, where O had 1 Si at 1.60 Å and 2 Ca at 2.31 to 2.40 Å (of which 1 Ca is now 2.90 Å away and 1 Si is now 1.84 Å away), and lies 0.7 Å off the site, and one O atom has moved 1.3 Å towards the defect's site. At a charge of +3, with one unpaired electron and 62% of the atoms' spin on one C, it has 2 O at 1.39 to 1.41 Å, where O had 1 Si at 1.60 Å and 2 Ca at 2.31 to 2.40 Å (of which 2 Ca are now 2.72 to 3.11 Å away and 1 Si is now 1.87 Å away), and lies 0.8 Å off the site, and one O atom has moved 1.5 Å towards the defect's site.", "These energies put the crystal 62 meV per atom above its competing phases of other formulas, so it is taken as level with them, which narrows the chemical potentials' range or fixes them.", "O₂ is taken as no richer than at 1000 K and 1 bar, and all else is at 0 K. With the Fermi level near enough to the valence-band top, or less than 0.94 eV below the conduction-band bottom, its energy is below zero, so it would form until it had pushed the Fermi level back. No growth is in equilibrium with so unstable a crystal. Its own atoms' chemical potentials are on average 0.06 eV higher than those that are used, and one element's may be many times that, which would shift the formation energies, but not the levels.", "The size correction reaches 2.9 eV, so the energy at a charge of +4 and +3 is less sure. Its structure at a charge of +4 isn't described here, and may differ by bonds that are broken or made. No charge more positive than +4 was calculated, though it may reach one, so a level may be missing, and the formation energy too high. Each charge's spin was chosen at a k-point that splits degenerate levels, and in PBEsol unless another came close there, so a higher one may be the true one. Only the nearest neighbours are listed, so longer bonds may be left out. HSE06 often makes so wide a gap too narrow, by a few tenths of an eV or, in the widest, by over 2 eV, so levels may lie further from one edge or both than is given, and one just inside the true gap may be missed. The edges' error also passes into the formation energies of charged states, and of those with a shallow or localised carrier.", "Another form of this crystal is 1 meV per atom lower, so this one may be unstable to a distortion that this supercell can't hold.", "With two or more holes, this defect may have a lower structure than the search found, since the atoms around it can then bond or move in more ways than were tried. So the values that this is likeliest to change aren't given, and the others are for the structures that were found."]}, "run_times": {"this_property": ["Our DFT code, r²SCAN single point (32 atoms, 36 k-points): 7 s on 16 vCPUs (AMD EPYC).", "Our DFT code, HSE06 single point with band energies (32 atoms, 18 k-points, bands at 2 k-points): 1.8 min on 16 vCPUs (AMD EPYC).", "Our DFT code, r²SCAN single point with band energies (32 atoms, 60 k-points, bands at 4 k-points): 11 s on 16 vCPUs (AMD EPYC).", "Our DFT code, r²SCAN DFPT Γ-point phonons, permittivity and Born charges with their ground state (32 atoms, 36 k-points, further k-points of its own for the field's response): 86 s on 16 vCPUs (AMD EPYC).", "pydefect, finite-size charge corrections, 29 runs: 2 to 4 s each on 4 vCPUs (AMD EPYC), summing to 74 s.", "Our DFT code, r²SCAN single point, 8 runs (128 atoms, 1 k-point): from 49 s to 3.5 min (spin-polarised) on 4 vCPUs (Intel Xeon), summing to 17 min.", "Its runs, timed or not, include those on the perfect crystal, and any on an element, but not those behind its hull of competing phases."]}}